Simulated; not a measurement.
{"material": "amorphous SiO₂/largely crystalline HfO₂ with an oxide layer of 75% Ga and 25% Mo", "family": "dipole layers between amorphous silica and largely crystalline hafnia", "design": {"dopant": "Mo", "codopant": "Ga", "share": 75}, "added_cations_1e14_per_cm2": {"Ga": 5.44, "Mo": 1.81}, "method": "Learned potentials made this structure. NEP89 quenched the two films, and PET-MAD relaxed them, and then, with every mass set to 25 u, melted the middle of the stack at 5000 K, held it at 3200 K for 4.5 ps, cooled it to 1400 K in 9 ps and then to 100 K, and relaxed it. r²SCAN at 500 eV (PAW, Γ point, dipole correction) then relaxed it for up to 12 steps, towards 0.12 eV/Å. Atoms tagged 0 stayed where the potentials put them, and those tagged 2 moved as one body. The undoped stacks' and crystalline oxides' values were calculated beforehand in the DFT code, with the same PAW files. A threshold shift is the vacuum step of a blank, which is the same stack with a layer of HfO₂, less this stack's.", "check_against_measurements": "This method missed its check: for six elements, differences between mean shifts were 0.32 V off, where 0.25 was allowed and predicting no change gives 0.44. That supports a large change's direction, and not its size. The other quantities are unchecked. No measured shift was compared for Ga. No measured shift was compared for Mo.", "limits": "There is no silicon channel, gate metal or fixed charge, and the layer was put at the interface by hand. The potentials have no explicit long-range electrostatics. PET-MAD's energies favour large dipoles more than r²SCAN's do, so it probably exaggerates differences between layers. The slab's free faces can set its gap. The melt's height is fixed by an assumed volume for each oxide, which the added thickness mostly repeats.", "note": "This is one small glass. Its step scatters from glass to glass by 0.6 to 1.2 V, depending on the layer, so only the mean of many is a prediction. A state's shares are as the DFT code divides it among the atoms, and another division would give other shares.", "zero_of_the_shifts": "The blank only adds HfO₂ to HfO₂, which should shift nothing, yet its vacuum step lies 0.26 ± 0.05 V from that of the stack with no layer, for an unknown cause. So the zero of these shifts is unsure by about that much, and those from the blank were mostly more negative than the measured ones.", "threshold_shift_of_all_cells_V": {"mean": 0.204, "standard_error": 0.068, "cells": 126, "mean_from_the_stack_with_no_layer": 0.467}, "r2SCAN": {"vacuum_step_hafnia_less_silica_eV": -3.062, "slab_gap_eV": 1.205, "highest_filled_state_shares": {"O": 0.95, "Si": 0.04, "Hf": 0.0, "Ga": 0.01, "Mo": 0.0}, "lowest_empty_state_shares": {"O": 0.38, "Si": 0.01, "Hf": 0.05, "Ga": 0.0, "Mo": 0.56}, "threshold_shift_V": 1.418, "largest_force_left_eV_per_angstrom": 0.108, "dopants": {"Ga": {"effective_coordination_number": 3.98, "oxygen_bond_angstrom": 1.856, "share_of_its_oxygens_on_Si": 0.41, "share_of_its_oxygens_on_Hf": 0.5}, "Mo": {"effective_coordination_number": 3.97, "oxygen_bond_angstrom": 1.778, "share_of_its_oxygens_on_Si": 0.38, "share_of_its_oxygens_on_Hf": 0.38}}, "Si_O_Si_bridges": 40, "oxygens_on_one_Si": 16, "O_O_bonds": 0}, "structure_from_the_learned_potentials": {"cell_angstrom": [10.5, 10.5, 29.0], "elements": "O O O O O O Si Si Si O O O Si O Si Si Si Si O O O O O Si O O O Si O O Si O O O Si O O O Si O O Si O O O O O Si Si O Si O O O O O Si O O Si O Si O Si Si Si O O Si O O O O Hf Hf O Hf Hf O O Hf O O O Hf O O O O O O O Hf O Hf O O O O O Hf Hf O O O Hf Hf Hf O Hf O Hf O O O Hf O Hf O O O O O Hf O O O O O Hf O O Hf O Hf O O O Hf O O Hf Hf O O Ga O O Mo O O O Mo O O Ga O O Ga O O Ga Ga O O Ga O", "tags": "11001100000011010001100001110101101101101100000100001011100001010101011112222112122221212122212121222122211211112112121221211112221211111111221211111111111111111111111", "positions_angstrom": [[0.048, 8.412, 14.695], [1.097, 3.68, 11.048], [2.245, 6.961, 5.879], [9.739, 0.756, 5.092], [0.607, 1.235, 10.821], [7.402, 10.174, 9.759], [4.377, 3.445, 6.66], [8.325, 4.834, 6.441], [2.793, 5.748, 6.808], [3.972, 4.904, 6.028], [1.731, 2.239, 8.731], [9.006, 8.667, 5.42], [5.237, 10.211, 12.117], [4.034, 7.576, 10.748], [6.05, 4.673, 8.669], [7.91, 0.232, 11.207], [5.438, 9.182, 6.497], [8.047, 7.608, 6.217], [8.058, 1.578, 6.863], [2.711, 5.149, 15.325], [2.513, 7.424, 13.137], [2.16, 9.079, 7.63], [0.265, 2.458, 6.669], [9.608, 6.411, 8.452], [4.755, 3.789, 8.221], [7.072, 3.878, 9.654], [4.494, 5.932, 12.99], [0.352, 10.204, 11.119], [3.973, 8.956, 5.822], [3.043, 3.216, 13.308], [6.451, 1.424, 6.741], [9.603, 3.004, 9.595], [8.079, 6.242, 13.855], [10.213, 9.863, 7.3], [9.127, 5.025, 13.073], [8.409, 4.302, 11.827], [1.187, 9.284, 5.222], [5.328, 5.829, 9.543], [2.224, 5.25, 16.98], [9.506, 5.06, 7.554], [9.752, 5.996, 9.992], [9.497, 2.935, 15.488], [5.422, 9.258, 8.14], [1.712, 4.614, 7.279], [3.032, 2.526, 6.547], [6.487, 8.022, 6.09], [5.645, 2.652, 6.029], [3.749, 6.346, 9.684], [9.346, 2.083, 6.003], [3.34, 6.514, 8.12], [2.411, 8.58, 6.094], [6.914, 4.845, 7.288], [4.56, 0.956, 12.885], [8.411, 7.38, 7.826], [0.59, 9.359, 9.777], [9.306, 10.04, 11.59], [0.663, 2.588, 9.996], [0.404, 7.352, 8.223], [8.251, 6.157, 5.504], [1.647, 2.975, 7.302], [6.047, 0.08, 5.937], [3.896, 7.488, 12.352], [5.942, 1.275, 8.274], [8.289, 3.293, 10.535], [10.173, 9.781, 5.679], [5.894, 10.406, 9.182], [8.738, 3.546, 5.519], [4.944, 10.399, 10.51], [0.667, 8.96, 8.244], [7.917, 1.848, 11.183], [1.393, 9.834, 12.249], [4.782, 8.779, 12.798], [5.098, 3.797, 14.988], [2.09, 4.457, 22.375], [9.087, 4.451, 22.381], [0.338, 0.316, 22.084], [0.344, 7.041, 23.476], [7.448, 8.306, 19.759], [5.598, 1.801, 20.175], [7.341, 5.566, 22.096], [7.163, 3.093, 19.647], [7.341, 0.317, 22.09], [5.593, 5.897, 23.908], [0.323, 3.038, 21.892], [3.84, 1.788, 23.476], [0.372, 5.185, 19.296], [2.088, 0.648, 23.893], [2.582, 10.161, 14.6], [5.587, 3.085, 23.861], [2.432, 6.834, 20.124], [2.098, 8.341, 23.84], [3.857, 8.29, 21.888], [0.334, 1.789, 23.475], [2.272, 8.434, 16.448], [3.848, 7.043, 23.476], [2.093, 9.651, 20.208], [9.094, 8.338, 23.853], [5.468, 4.377, 20.13], [2.094, 5.901, 23.899], [2.082, 3.087, 23.842], [5.594, 9.702, 22.372], [0.276, 10.307, 19.097], [9.09, 0.643, 23.901], [3.843, 0.317, 22.082], [5.598, 8.339, 23.851], [9.256, 5.254, 18.128], [5.566, 0.33, 18.754], [5.593, 4.452, 22.384], [3.532, 5.908, 17.675], [3.924, 2.935, 19.673], [2.194, 3.754, 20.311], [5.456, 5.567, 18.191], [5.585, 0.642, 23.899], [9.094, 9.6, 20.22], [3.246, 1.802, 15.721], [7.337, 1.789, 23.483], [5.568, 9.493, 20.313], [9.089, 9.702, 22.374], [0.181, 1.745, 19.203], [9.096, 5.895, 23.905], [3.848, 3.038, 21.895], [9.635, 9.893, 17.284], [3.845, 5.565, 22.091], [3.172, 10.155, 16.619], [4.974, 3.542, 17.858], [5.628, 7.111, 19.41], [3.789, 1.352, 18.416], [9.081, 3.086, 23.859], [7.336, 3.036, 21.898], [2.092, 9.707, 22.368], [0.52, 8.252, 18.649], [0.34, 5.563, 22.09], [3.722, 8.282, 19.801], [7.495, 8.856, 15.346], [0.509, 7.014, 20.129], [8.985, 3.892, 20.125], [6.234, 6.432, 16.24], [7.034, 9.383, 18.142], [0.369, 8.092, 16.574], [1.535, 0.432, 17.402], [0.338, 8.288, 21.89], [7.346, 7.043, 23.483], [7.899, 0.224, 16.754], [7.347, 8.287, 21.893], [8.902, 6.821, 16.627], [1.512, 8.828, 13.719], [2.503, 5.683, 10.431], [10.488, 5.735, 12.669], [3.835, 4.583, 14.055], [2.086, 3.715, 17.51], [9.159, 3.971, 14.3], [5.625, 0.687, 16.566], [7.631, 7.121, 15.39], [0.828, 6.064, 16.892], [8.811, 6.86, 19.498], [3.108, 1.245, 13.851], [8.417, 1.725, 15.593], [7.31, 4.701, 18.279], [1.56, 2.164, 16.714], [4.209, 9.277, 18.116], [9.494, 3.751, 16.902], [4.849, 2.37, 16.474], [0.399, 3.344, 19.966], [0.492, 2.34, 15.291], [7.416, 1.499, 18.365], [0.747, 5.456, 10.968], [6.841, 10.273, 12.338]]}, "structure_after_r2SCAN": {"cell_angstrom": [10.5, 10.5, 29.0], "elements": "O O O O O O Si Si Si O O O Si O Si Si Si Si O O O O O Si O O O Si O O Si O O O Si O O O Si O O Si O O O O O Si Si O Si O O O O O Si O O Si O Si O Si Si Si O O Si O O O O Hf Hf O Hf Hf O O Hf O O O Hf O O O O O O O Hf O Hf O O O O O Hf Hf O O O Hf Hf Hf O Hf O Hf O O O Hf O Hf O O O O O Hf O O O O O Hf O O Hf O Hf O O O Hf O O Hf Hf O O Ga O O Mo O O O Mo O O Ga O O Ga O O Ga Ga O O Ga O", "tags": "11001100000011010001100001110101101101101100000100001011100001010101011112222112122221212122212121222122211211112112121221211112221211111111221211111111111111111111111", "positions_angstrom": [[0.212, 8.441, 14.536], [1.145, 3.72, 10.963], [2.245, 6.961, 5.879], [9.739, 0.756, 5.092], [0.507, 1.3, 10.807], [7.433, 10.148, 9.738], [4.377, 3.445, 6.66], [8.325, 4.834, 6.441], [2.793, 5.748, 6.808], [3.972, 4.904, 6.028], [1.731, 2.239, 8.731], [9.006, 8.667, 5.42], [5.31, 10.28, 12.083], [4.121, 7.704, 10.627], [6.05, 4.673, 8.669], [7.963, 0.224, 11.168], [5.438, 9.182, 6.497], [8.047, 7.608, 6.217], [8.058, 1.578, 6.863], [3.129, 5.188, 15.165], [2.632, 7.472, 13.032], [2.16, 9.079, 7.63], [0.265, 2.458, 6.669], [9.608, 6.411, 8.452], [4.755, 3.789, 8.221], [7.066, 3.895, 9.681], [4.682, 6.03, 12.793], [0.368, 10.255, 11.083], [3.973, 8.956, 5.822], [3.208, 3.324, 13.083], [6.451, 1.424, 6.741], [9.613, 3.049, 9.516], [8.272, 6.263, 13.665], [10.213, 9.863, 7.3], [9.324, 5.03, 12.958], [8.536, 4.256, 11.801], [1.187, 9.284, 5.222], [5.364, 5.849, 9.536], [2.637, 5.259, 16.799], [9.506, 5.06, 7.554], [9.786, 5.999, 9.99], [9.951, 2.921, 15.273], [5.422, 9.258, 8.14], [1.712, 4.614, 7.279], [3.032, 2.526, 6.547], [6.487, 8.022, 6.09], [5.645, 2.652, 6.029], [3.813, 6.406, 9.655], [9.346, 2.083, 6.003], [3.34, 6.514, 8.12], [2.411, 8.58, 6.094], [6.914, 4.845, 7.288], [4.669, 1.036, 12.851], [8.411, 7.38, 7.826], [0.601, 9.391, 9.764], [9.347, 10.025, 11.597], [0.654, 2.621, 9.948], [0.404, 7.352, 8.223], [8.251, 6.157, 5.504], [1.647, 2.975, 7.302], [6.047, 0.08, 5.937], [3.998, 7.569, 12.225], [5.942, 1.275, 8.274], [8.323, 3.29, 10.484], [10.173, 9.781, 5.679], [5.924, 10.404, 9.161], [8.738, 3.546, 5.519], [4.99, 10.452, 10.493], [0.667, 8.96, 8.244], [7.968, 1.838, 11.117], [1.501, 9.96, 12.15], [4.851, 8.847, 12.753], [5.466, 3.794, 14.635], [2.548, 4.448, 22.079], [9.546, 4.442, 22.085], [0.797, 0.307, 21.787], [0.802, 7.032, 23.18], [7.886, 8.3, 19.465], [6.045, 1.799, 19.869], [7.8, 5.558, 21.8], [7.614, 3.057, 19.324], [7.8, 0.308, 21.794], [6.051, 5.888, 23.611], [0.781, 3.029, 21.596], [4.298, 1.779, 23.18], [0.82, 5.177, 19.052], [2.547, 0.639, 23.597], [2.681, 10.294, 14.44], [6.045, 3.076, 23.564], [2.863, 6.836, 19.902], [2.557, 8.332, 23.543], [4.316, 8.281, 21.592], [0.793, 1.78, 23.179], [2.632, 8.469, 16.154], [4.306, 7.034, 23.179], [2.557, 9.644, 19.933], [9.552, 8.329, 23.557], [5.922, 4.362, 19.814], [2.552, 5.892, 23.603], [2.54, 3.079, 23.546], [6.052, 9.694, 22.075], [0.728, 10.307, 18.857], [9.548, 0.634, 23.605], [4.301, 0.308, 21.785], [6.056, 8.33, 23.555], [9.702, 5.21, 17.871], [5.981, 0.332, 18.444], [6.051, 4.443, 22.088], [3.938, 5.91, 17.517], [4.362, 2.919, 19.362], [2.653, 3.75, 20.034], [5.898, 5.535, 17.927], [6.043, 0.634, 23.603], [9.524, 9.585, 19.943], [3.615, 1.843, 15.517], [7.796, 1.78, 23.187], [6.012, 9.492, 20.015], [9.547, 9.693, 22.078], [0.595, 1.734, 18.989], [9.555, 5.886, 23.609], [4.306, 3.03, 21.599], [10.058, 9.874, 17.065], [4.304, 5.556, 21.795], [3.547, 10.201, 16.35], [5.391, 3.514, 17.524], [6.078, 7.096, 19.135], [4.174, 1.312, 18.196], [9.539, 3.077, 23.563], [7.794, 3.027, 21.602], [2.55, 9.698, 22.072], [0.979, 8.26, 18.402], [0.798, 5.555, 21.794], [4.184, 8.244, 19.496], [7.851, 8.894, 15.127], [0.951, 7.007, 19.859], [9.419, 3.896, 19.819], [6.588, 6.477, 16.057], [7.452, 9.366, 17.854], [0.755, 8.077, 16.35], [1.923, 0.466, 17.175], [0.796, 8.279, 21.594], [7.804, 7.034, 23.186], [8.34, 0.162, 16.448], [7.806, 8.278, 21.597], [9.28, 6.768, 16.39], [1.677, 8.917, 13.577], [2.633, 5.755, 10.518], [10.661, 5.78, 12.587], [4.131, 4.616, 13.804], [2.498, 3.723, 17.312], [9.439, 4.046, 14.243], [6.024, 0.714, 16.269], [7.99, 7.156, 15.205], [1.225, 6.052, 16.691], [9.244, 6.85, 19.188], [3.136, 1.387, 13.664], [8.926, 1.668, 15.34], [7.747, 4.649, 17.947], [1.947, 2.198, 16.495], [4.612, 9.266, 17.815], [10.042, 3.623, 16.751], [5.3, 2.409, 16.065], [0.864, 3.354, 19.67], [0.971, 2.396, 14.976], [7.849, 1.465, 18.069], [0.849, 5.502, 10.872], [6.907, 10.304, 12.326]]}, "run_times": ["melt and quench of 2 cells with the learned potential PET-MAD, 64 runs (167 atoms): 2,276 to 6,122 s each on 4 vCPUs (AMD EPYC, Intel Xeon).", "r²SCAN relaxation, 128 runs (167 atoms): 87 to 890 s each on 16 vCPUs (AMD EPYC, Intel Xeon).", "HSE06 single point, 4 runs (167 atoms): 673 to 1,024 s each on 16 vCPUs (AMD EPYC, Intel Xeon)."]}